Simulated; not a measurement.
{"formula": "Ca4TaN4", "space_group": "P-1", "property": "electronic permittivity and Born charges", "method": {"name": "HSE06 perturbation theory, with the ions held, on the structure from r²SCAN, in its magnetic order", "program": "dft", "known_error": "In our tests of HSE06 on 15 magnetic insulators, beside four in which it gave no value or didn't finish, the electronic permittivity was typically 6% from the measured one, and no crystal's mean error was much over 10%, except in two compounds of Eu, whose values were 20 and 51% too high."}, "notes": ["The indices and the reflectance, at normal incidence, hold well below the gap and above the vibrations, and the polarisability is by Clausius and Mossotti's relation. A single permittivity is a mean over directions, and the single index and the reflectance follow from the mean electronic permittivity. The principal indices are listed lowest first, and the birefringence is their spread.", "Tensors have x along a and y in the plane of a and b, and a Born tensor is that of the atom at its site's listed position, with a row for each direction of the field. An element's sites are numbered in the structure's order.", "The structure's stability wasn't tested in HSE06.", "The values leave out spin–orbit coupling.", "The remaining notes are on the crystal's structure and ground state.", "r²SCAN can choose the wrong magnetic order, or give one to a crystal that really has none."], "caution": "Some of these results are doubtful; see the notes after them.", "structure": {"cell": {"a": 6.036, "b": 6.044, "c": 9.164, "alpha": 72.17, "beta": 82.17, "gamma": 69.2}, "sites": [["Ca", "2i", 0.2401, 0.4537, 0.1017], ["Ca", "2i", 0.2565, 0.8832, 0.3044], ["Ca", "2i", 0.2377, 0.2637, 0.5125], ["Ca", "2i", 0.2554, 0.0336, 0.9198], ["Ta", "2i", 0.2809, 0.6512, 0.7386], ["N", "2i", 0.0256, 0.7872, 0.8766], ["N", "2i", 0.166, 0.6602, 0.5489], ["N", "2i", 0.4728, 0.3278, 0.8709], ["N", "2i", 0.4817, 0.8631, 0.7017]], "relaxed_in": "r²SCAN", "starting_structure": "a calculated one from the Open Quantum Materials Database"}, "values": {"electronic_permittivity": 6.69, "refractive_index": 2.59, "principal_refractive_indices": [2.472, 2.573, 2.708], "birefringence": 0.235, "reflectance_below_the_gap": 0.196, "electronic_polarisability_Å3_per_formula_unit": 23.2, "electronic_permittivity_tensor": [[7.1, 0.38, -0.28], [0.38, 6.42, 0.13], [-0.28, 0.13, 6.54]], "born_charges_e": [{"site": "Ca1", "mean": 1.89, "tensor": [[2.42, 0.2, 0.19], [0.13, 1.21, -0.12], [0.06, -0.23, 2.05]]}, {"site": "Ca2", "mean": 2.26, "tensor": [[2.4, -0.11, -0.09], [-0.01, 2.44, -0.07], [-0.06, -0.03, 1.94]]}, {"site": "Ca3", "mean": 2.52, "tensor": [[2.32, -0.18, -0.27], [-0.14, 2.47, -0.1], [0.01, 0.07, 2.77]]}, {"site": "Ca4", "mean": 2.3, "tensor": [[1.92, 0.1, -0.11], [0.22, 2.67, 0.06], [-0.34, 0.07, 2.29]]}, {"site": "Ta", "mean": 3.3, "tensor": [[3.88, 0.82, 0.7], [0.67, 3.1, 0.32], [0.3, 0.2, 2.92]]}, {"site": "N1", "mean": -2.95, "tensor": [[-2.69, 0.03, 0.54], [0.52, -3.35, -0.74], [0.55, -0.5, -2.81]]}, {"site": "N2", "mean": -3.22, "tensor": [[-2.89, -0.72, -0.59], [-0.7, -2.2, -0.3], [-0.86, -0.5, -4.59]]}, {"site": "N3", "mean": -3.08, "tensor": [[-3.45, 0.68, -0.76], [0.13, -3.26, 0.76], [-0.15, 0.7, -2.54]]}, {"site": "N4", "mean": -3.01, "tensor": [[-3.92, -0.82, 0.38], [-0.81, -3.09, 0.19], [0.5, 0.21, -2.03]]}]}, "ground_state": {"method": "r²SCAN", "program": "dft", "energy_above_hull_meV_per_atom": 0, "magnetic_order": "ferromagnetic", "kind_of_order_is_decided_in_this_method": false}, "notes_on_the_results": {"notes": ["Those differ slightly, which adds to the error of any difference between the runs, and can by itself fail a check.", "The field's first k-mesh was too coarse, so HSE06's response is from a finer one.", "Where the gap without exact exchange is narrow or closed, as it is here, HSE06's electronic permittivity can be far off.", "The remaining notes are on the crystal's structure and ground state.", "The magnetic order is undecided, since a rougher run with opposed spins, which are slight within the atomic spheres, ended near or below parallel spins and wasn't followed up.", "In r²SCAN, a gap as narrow as this crystal's is often half the real one, or less."]}, "run_times": {"this_property": ["HSE06 single point (18 atoms, 32 k-points, spin-polarised): 55 s on 16 vCPUs (AMD EPYC).", "HSE06 DFPT permittivity and Born charges with their ground state (18 atoms, 32 k-points, spin-polarised): 43 min on 32 vCPUs (AMD EPYC).", "PBEsol single point (18 atoms, 32 k-points, spin-polarised): 25 s on 4 vCPUs (AMD EPYC).", "PBEsol single point (18 atoms, 320 k-points, spin-polarised): 42 s on 16 vCPUs (AMD EPYC).", "PBEsol single point with band energies, 4 runs (18 atoms, 320 k-points, spin-polarised): from 36 s (bands at 30 k-points) to 64 s (bands at 480 k-points) on 16 vCPUs (AMD EPYC), summing to 3.0 min.", "HSE06 DFPT permittivity and Born charges with their ground state (18 atoms, 120 k-points, further k-points of its own for the field's response, spin-polarised): 46 min on 32 vCPUs (AMD EPYC).", "Together these used 49 vCPU-hours."]}}